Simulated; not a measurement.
{"step": "AlCpCl* → Al(Cp)* + Cl*", "abbreviations": {"Cp": "cyclopentadienyl, C5H5"}, "face": "RhAl(110)", "about": "Part of a network of reactions for the thermal atomic layer deposition of RhAl on itself. The slab was cut from the crystal at rev-vdW-DF2's lattice (a = 2.990 Å), and is 6.4 Å thick, with its lowest 50% of atoms held and Al and Rh outermost. In rev-vdW-DF2 it had the lowest surface energy of 8 endings of 5 low-index faces that aren't polar, each in its smallest cell, at chemical potentials midway between those of the film's equilibria with its two neighbouring solids. In rev-vdW-DF2's tests of this slab with Cl, CO and an adatom, a finer k-mesh than the energies' moved an energy of adsorption by up to 0.04 eV (2.3%), a wider cell (where the site was the same) by 0.009 eV (0.5%), and more held layers by 0.06 eV (3.7%), where the percentages are of those energies' mean size.", "method": "Plane-wave PAW DFT in our DFT code. rev-vdW-DF2 made the structures and vibrations, from starts that learned potentials proposed, and r²SCAN+rVV10, optB88-vdW and RPBE are single points on those structures. optB88-vdW is close kin to rev-vdW-DF2, so their agreement shows little, and RPBE has no dispersion, so it binds large fragments too weakly. A star marks what is adsorbed. Each fragment is alone in its cell on a clean face, where a film that grows is crowded and rough. Energies are electronic, with no zero-point energy unless they say so. The slab is Al32Rh32, with its lowest 32 atoms held, in a cell of 1.01 nm² by 25 Å, with a dipole correction. Its k-mesh is 2×2 shifted for structures and 3×3 for energies, which are extrapolated from a Gaussian smearing of 0.2 eV. Each energy had a search for lower electronic states. rev-vdW-DF2's also tested for a magnet, and the other methods have spin only where it found one. Wavenumbers are with the slab held still, so by the reduced mass the stretch of a bond to one of its atoms is too low, by up to about half where that atom is much the lighter. Reactants and products are each at their lowest found, and apart, from runs that aren't among those timed here. Atoms count as bonded within 1.22 times the sum of their covalent radii plus 0.1 Å, and hollows of different stacking aren't told apart.", "search": "The learned potential PET-MAD began 18 scans and 40 guesses with the bonds half made, and refined the lowest, which it also tried at 24 other places. Another learned potential climbed from 32 copies of the lowest tops. DFT tried 2 of the lowest paths, and a lower one may exist. Moves between sites and conformers are taken to be faster than the step. One calculator jumped between all these structures, which is the likely cause of any warning on its trajectory's energy.", "known_errors": ["Against 15 barriers of small molecules on Ru, Rh, Ir and NiAl, derived from measurements (three are those of functionals that match molecular beams, one of them RPBE), the mean absolute error was 0.41 eV (46% of the mean size) in rev-vdW-DF2, 0.50 (55%) in r²SCAN+rVV10, 0.35 (39%) in optB88-vdW and 0.16 (18%) in RPBE. On average rev-vdW-DF2 put the 7 from the gas 0.56 eV (77%) too low, the 5 splittings on the surface 0.29 eV (31%) too low and the 3 recombinations 0.28 eV (22%) too high. In rev-vdW-DF2, 29 differences between them of over 0.2 eV (0.87 on average) were 58% off, and 86% had the right sign. So rev-vdW-DF2 missed our pass mark (0.2 eV and 25%, with differences under 50% off and 85% right in sign). RPBE met it. Trends between faces are barely tested. No measured case had a halogen, a precursor or a large ligand, or was on Mo or a silicide.", "In all 26 whole reactions that were checked against tabulated enthalpies (of metal halides, carbonyls and RuO₄), all four methods put the way from the gaseous precursor to the film too far uphill, by a mean 1.6 to 1.9 eV a molecule (47% to 57% of the mean size). Their spread doesn't show this error, and how it's shared among the steps is unknown.", "A random 162 steps were searched again on PET-MAD alone, about three times as hard and from another seed. In rev-vdW-DF2 its top was over 0.1 eV lower (about 14% of a typical barrier) in 24, and that much higher in 11. Only 10 of the lower ones were converged saddles that lead to the products, and those were at most 0.5 eV lower.", "As a test of the program alone, VASP made r²SCAN+rVV10 single points on the same structures for 1099 steps of smaller fragments without spin. Its barriers differed from our DFT code's by a mean 0.004 eV (0.6% of their mean size), and by at most 0.03."], "outcome": "The top is a saddle that was converged on DFT's forces, with a negative curvature along its mode. DFT relaxations from its two sides gave the structures before and after it. Those could stop at 0.05 eV/Å, so either may be a shelf and no true minimum.", "top_above_the_reactants_eV": {"rev-vdW-DF2": 0.66, "r²SCAN+rVV10": 0.82, "optB88-vdW": 0.47, "RPBE": 0.21, "range": "0.61 eV, 113% of their mean size (0.35 eV without RPBE)"}, "reaction_energy_eV": {"rev-vdW-DF2": 0.19, "r²SCAN+rVV10": 0.19, "optB88-vdW": 0.06, "RPBE": -0.28, "range": "0.47 eV, 261% of their mean size (0.13 eV without RPBE)", "signs": "differ, but only by RPBE's"}, "rates": {"about": "By transition-state theory, at kT/h over the highest in free energy of the top and the two sides, with no tunnelling, diffusion or count of equivalent paths. Where two fragments meet, a constant is per site, and is to be multiplied by both coverages. The adsorbate's atoms vibrate harmonically on a rigid slab, with imaginary modes and those under 50 cm⁻¹ raised to that, which understates the entropy of what is loosely bound.", "°C": [200, 300, 400], "forward": {"rev-vdW-DF2_zero_point_change_to_the_top_eV": 0.02, "rev-vdW-DF2_prefactor_over_the_top_at_300_°C_per_s": "1.2e+14", "log10_rate_constant_per_s": {"rev-vdW-DF2": [6.8, 8.1, 9.0], "r²SCAN+rVV10": [5.2, 6.8, 7.9], "optB88-vdW": [8.9, 9.8, 10.5], "RPBE": [11.6, 12.1, 12.4], "range": [6.4, 5.3, 4.5], "range_without_RPBE": [3.7, 3.0, 2.6]}}, "backward": {"rev-vdW-DF2_zero_point_change_to_the_top_eV": -0.03, "rev-vdW-DF2_prefactor_over_the_top_at_300_°C_per_s": "4.7e+12", "log10_rate_constant_per_s": {"rev-vdW-DF2": [7.9, 8.7, 9.3], "r²SCAN+rVV10": [6.2, 7.4, 8.2], "optB88-vdW": [8.6, 9.4, 9.9], "RPBE": [7.6, 8.6, 9.2], "range": [2.4, 2.0, 1.7], "range_without_RPBE": [2.4, 2.0, 1.7]}}}, "in_rev-vdW-DF2": {"apart": {"AlCpCl*": "Al to 2 Al and 2 Rh; C to 1 Rh (×4); C to 1 Al", "Al(Cp)*": "Al to 2 Al and 2 Rh", "Cl*": "Cl to 1 Al and 2 Rh"}, "along_the_path": {"before": {"eV_against_the_top_on_the_structures_mesh": -0.01, "parting_Al1–Cl12_Å": 2.4, "bonded": "Al to 2 Al and 2 Rh; Cl to 1 Al"}, "top": {"eV_against_the_top_on_the_structures_mesh": 0.0, "parting_Al1–Cl12_Å": 2.56, "bonded": "Al to 2 Al and 2 Rh; Cl to 1 Al"}, "after": {"eV_against_the_top_on_the_structures_mesh": -0.39, "parting_Al1–Cl12_Å": 3.62, "bonded": "Al to 2 Al and 2 Rh; Cl to 1 Al and 2 Rh"}}, "at_the_top": {"bonds_to_the_slab_Å": {"Al1–Rh(s)": [2.53, 2.54], "Al1–Al(s)": [2.83, 3.0], "Cl12–Al(s)": [2.4]}, "own_bonds_Å": {"Al1–C4": 2.53, "C2–C4": 1.41, "Al1–C6": 2.16, "C4–C6": 1.42, "Al1–C8": 2.16, "C6–C8": 1.45, "Al1–C10": 2.52, "C2–C10": 1.41, "C8–C10": 1.42, "Al1–Cl12": 2.56}, "bader_charge_e": 0.27, "bader_charges_e": {"Al1": 1.8, "C2": -0.11, "C4": -0.11, "C6": -0.32, "C8": -0.33, "C10": -0.11, "Cl12": -0.83}, "work_function_eV": {"clean": 5.05, "with_it": 4.65}, "d_band_centre_of_the_bonded_atoms_when_clean_eV": -1.61, "largest_move_of_a_slab_atom_Å": 0.07, "wavenumbers_cm-1": "54i 35 51 63 102 108 113 122 181 203 223 452 582 602 767 769 803 827 834 862 888 991 1000 1049 1053 1114 1242 1330 1344 1420 1424 3117 3128 3135 3139 3150", "structure_Å": "Al1 0.00 0.00 1.95; C2 -1.98 1.40 3.22; H3 -2.81 1.98 2.82; C4 -2.01 0.01 3.49; H5 -2.85 -0.66 3.35; C6 -0.72 -0.38 3.95; H7 -0.43 -1.36 4.32; C8 0.12 0.80 3.95; H9 1.14 0.86 4.32; C10 -0.68 1.88 3.49; H11 -0.33 2.90 3.34; Cl12 2.05 -1.46 2.38; Al(s) -1.84 1.31 -0.01; Al(s) 1.70 -1.19 0.03; Rh(s) 0.76 1.25 -0.12; Rh(s) -0.92 -1.13 -0.13"}}, "doubts": ["Some of these results are doubtful; see the notes after them."], "notes_on_the_results": {"doubts": ["AlCpCl* has a ring that lies on the slab, and holds its Al by only one carbon, so it's well on the way to splitting."]}, "run_times": ["a search for a fragment's poses with the learned potential PET-MAD (76 atoms): 474 s on 16 vCPUs (AMD EPYC).", "a search for a step's saddles with the learned potential PET-MAD (76 atoms): 900 s on 16 vCPUs (AMD EPYC).", "rev-vdW-DF2 search for a saddle and its ends in our DFT code, with the learned potential PET-MAD choosing the steps (76 atoms): 460 s on 16 vCPUs (AMD EPYC).", "rev-vdW-DF2 relaxation of a slab in our DFT code (64 atoms): 21 s on 16 vCPUs (AMD EPYC).", "rev-vdW-DF2 single point on a slab in our DFT code, with a search for lower electronic states, 3 runs (64 to 76 atoms): 12 to 446 s each on 16 vCPUs (AMD EPYC, Intel Xeon).", "r²SCAN+rVV10 single point on a slab in our DFT code, with a search for lower electronic states, 2 runs (64 to 76 atoms): 72 to 84 s each on 16 vCPUs (AMD EPYC).", "optB88-vdW single point on a slab in our DFT code, with a search for lower electronic states, 2 runs (64 to 76 atoms): 21 to 100 s each on 16 vCPUs (AMD EPYC, Intel Xeon).", "RPBE single point on a slab in our DFT code, with a search for lower electronic states, 2 runs (64 to 76 atoms): 18 to 32 s each on 16 vCPUs (AMD EPYC).", "searches for saddles and their ends with a learned potential, and not DFT (76 atoms): 8 s on one shared H100.", "rev-vdW-DF2 force constants of an adsorbate by finite differences in our DFT code, 2 runs (76 atoms): 496 to 1,528 s each on 16 vCPUs (Intel Xeon)."]}